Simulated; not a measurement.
{"formula": "LaCuAuSn2", "space_group": "P4/nmm", "property": "plasma frequency and Fermi velocity", "method": {"name": "r²SCAN", "program": "The DFT code and BoltzTraP2 26.3.1", "known_error": "In our tests on 28 metals, its plasma frequencies missed the measured ones by 13% in the median and were mostly too high, most of all in the magnets Fe and FeSn, at 1.7 and 2.6 times the measured."}, "notes": ["BoltzTraP2 interpolated the bands from 594 irreducible k-points. The sums over the Fermi surface are at 300 K, without spin–orbit coupling. The plasma frequency is Drude's, unscreened. All electrons are taken to have one mean free path λ, which isn't calculated. Correlations that make electrons heavier are left out."], "structure": {"origin_choice": 2, "cell": {"a": 4.622, "c": 10.665}, "sites": [["La", "2c", 0.25, 0.25, 0.2493], ["Cu", "2c", 0.25, 0.25, 0.622], ["Au", "2a", 0.75, 0.25, 0], ["Sn", "2b", 0.75, 0.25, 0.5], ["Sn", "2c", 0.25, 0.25, 0.8584]], "relaxed_in": "r²SCAN", "starting_structure": "a calculated one from the Open Quantum Materials Database"}, "values": {"plasma_frequency_eV": 3.99, "rms_fermi_velocity_1e5_m_per_s": 5.88, "resistivity_times_mean_free_path_1e-16_ohm_m2": 19.6, "lowest_plasma_frequency_eV": 3.72, "highest_plasma_frequency_eV": 4.12, "resistivity_times_mean_free_path_along_best_axis_1e-16_ohm_m2": 18.0, "resistivity_times_mean_free_path_along_worst_axis_1e-16_ohm_m2": 24.1}, "ground_state": {"method": "r²SCAN", "program": "dft", "energy_above_hull_meV_per_atom": 0, "magnetic_order": "none"}, "notes_on_the_results": {"notes": ["The plasma frequency is 4.12 eV in the ab plane and 3.72 along c, with a root mean square of 3.99. On their own k-mesh, these sums have 0.40 states per eV and atom at the Fermi level.", "The resistivity times λ is 18.0 × 10⁻¹⁶ Ω m² in the ab plane and 24.1 along c, with a harmonic mean of 19.6."]}, "run_times": {"this_property": ["r²SCAN single point with band energies (10 atoms, 196 k-points, bands at 40 k-points): 14 s on 4 vCPUs (AMD EPYC).", "r²SCAN single point with band energies, 6 runs (10 atoms, 196 k-points): from 12 s (bands at 105 k-points) to 27 s (bands at 320 k-points) on 16 vCPUs (AMD EPYC), summing to 2.2 min.", "BoltzTraP2, band interpolation and Boltzmann transport, 4 runs (10 atoms): from 3 s (4 bands, 40 irreducible k-points) to 6 s (6 bands, 594 irreducible k-points) on 4 vCPUs (AMD EPYC), summing to 19 s.", "Together these used 37 vCPU-minutes."]}}